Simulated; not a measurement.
{"subject": "Segregation of Si in place of Ir to the Σ3 (112)[1-10] symmetric tilt boundary of IrAl (CsCl type)", "series": ["Guests in place of Ir at the Σ3 (112)[1-10] symmetric tilt boundary of IrAl (CsCl type), in which the guest changes", "Si in place of Ir at the grain boundaries of IrAl (CsCl type), in which the boundary changes"], "method": "Plane-wave PAW r²SCAN, at a cutoff of 570 eV, with no spin–orbit coupling, zero-point energy or entropy. The periodic cell has 160 sites and one guest for every 0.88 nm² of the boundary, 9.9 Å from its images. Its size is fixed, and its second boundary, whose atoms are held, is 12.4 Å away. The learned potential PET-MAD proposed forms at the boundary from 30 starts. r²SCAN relaxed 3 of those forms, mostly the likeliest to be lowest. The perfect crystal, in a cell of 128 sites, was searched likewise. Throughout, the perfect crystal included, the guest replaces one Ir atom. It may prefer another sort of site, which isn't compared here. A guest beside a vacancy wasn't tried, and a large one may lie lower there. Relaxations ran to 0.015 eV/Å, looser than the program's default, on 4 k-points with a Gaussian smearing of 0.25 eV. Each energy is a single point on 27 k-points, at a smearing of 0.15 eV, with a search for lower electronic states, extrapolated to no smearing. In those the program solves a few k-points and interpolates to the rest, which isn't its default, and the search's trials take a coarser mesh. The other cells' meshes are about as dense. The other methods are such single points on r²SCAN's lowest structures, scaled to their own volume of IrAl: PBEsol (330 eV, lengths × 0.9984) and RPBE (330 eV, lengths × 1.0128). Neighbours are an element's atoms up to 1.25 times as far as its nearest. A segregation energy is a form's energy less that of the guest's lowest form in the perfect crystal, so a negative one means that the boundary binds it. Whether the guest would dissolve or precipitate isn't tested.", "known_errors": "In our tests on 6 cases in conducting compounds, twice the area moved the lowest segregation energy by 0.03 eV on average (3% of the mean size, and at most 0.05 eV), and the change in the work of separation by 0.02 eV on average (2% of the mean size, and at most 0.03 eV). Harder searches on other potentials found a form over 0.05 eV lower, in the bulk or at the boundary, in 1 of 20 random cases, and on the faces in 1 of 20. The wider cells were of NiAl, RuAl and TiN, the searches were in those, ZrN and TaN, and neither had a silicide or an antisite. Perfect IrAl is barely stable against vacancies, and in r²SCAN slightly unstable. ", "lab_check": "Too few measurements could be compared to pass or fail our segregation energies in conducting compounds. Against the only one, a loosely measured free energy in NiAl, r²SCAN bound the guest too strongly, by 438% of the measured size.", "clean_boundary": {"method": "r²SCAN", "crystal": "CsCl type", "sigma": 3, "disorientation_deg": 60.0, "energy_J_m2": 0.603, "excess_volume_A": 0.17, "work_of_separation_J_m2": 4.16, "roomiest_hole_radius_A": 1.9, "roomiest_hole_radius_in_the_bulk_A": 1.67, "repeat_in_coincidence_cells": 1, "found_by": "A search of 1,282 trials on interatomic potentials, ranked by the learned PET-MAD, varied the grains' slide, the boundary's number of atoms and its repeat, at the crystal's composition. r²SCAN relaxed the lowest candidates, and this is the lowest of those that ended soundly, or the simplest that ties with it."}, "in_the_perfect_crystal": [{"form": "in place of Ir", "r²SCAN": {"site_without_the_guest": {"neighbours": "8 Al at a mean 2.59 Å and 6 Ir at a mean 2.99 Å", "Voronoi_volume_A3": 13.4}, "guest_to_neighbours_A": {"Al": [2.61, 2.61, 2.61, 2.61, 2.61, 2.61, 2.61, 2.61], "Ir": [2.97, 2.97, 2.98, 2.98, 2.98, 2.99]}, "guest_Voronoi_volume_A3": 13.6, "largest_move_of_the_host_A": 0.02, "guest_Bader_charge_e": -0.89}}], "at_the_boundary": [{"form": "in place of Ir, 1.4 Å from the plane", "such_places_per_nm2": 9.11, "r²SCAN": {"site_without_the_guest": {"neighbours": "7 Al at a mean 2.59 Å and 6 Ir at a mean 2.95 Å", "Voronoi_volume_A3": 13.9}, "guest_to_neighbours_A": {"Ir": [2.41, 2.8, 2.81], "Al": [2.63, 2.65, 2.68, 2.69, 2.69, 2.69, 2.71]}, "guest_Voronoi_volume_A3": 14.1, "largest_move_of_the_host_A": 0.2, "guest_Bader_charge_e": -0.31, "segregation_energy_eV": -1.14}}, {"form": "in place of Ir, 2.5 Å from the plane (the tightest site)", "such_places_per_nm2": 9.11, "r²SCAN": {"site_without_the_guest": {"neighbours": "8 Al at a mean 2.60 Å and 6 Ir at a mean 3.00 Å", "Voronoi_volume_A3": 13.5}, "guest_off_that_site_A": 0.37, "guest_to_neighbours_A": {"Al": [2.48, 2.59, 2.59, 2.62, 2.67, 2.67, 2.72, 2.79], "Ir": [2.62, 2.62, 2.82, 3.27]}, "guest_Voronoi_volume_A3": 13.5, "largest_move_of_the_host_A": 0.25, "guest_Bader_charge_e": -0.59, "segregation_energy_eV": -0.32}}, {"form": "in place of Ir, on the plane (the roomiest site)", "such_places_per_nm2": 4.56, "r²SCAN": {"site_without_the_guest": {"neighbours": "8 Al at a mean 2.63 Å and 6 Ir at a mean 3.05 Å", "Voronoi_volume_A3": 14.2}, "guest_off_that_site_A": 0.49, "guest_to_neighbours_A": {"Al": [2.5, 2.56, 2.57, 2.66, 2.66, 2.81, 3.08, 3.08], "Ir": [2.57, 2.57, 3.1, 3.12]}, "guest_Voronoi_volume_A3": 14.5, "largest_move_of_the_host_A": 0.19, "guest_Bader_charge_e": -0.82, "segregation_energy_eV": -0.02}}], "lowest_form": {"segregation_energy_eV": {"r²SCAN": -1.14, "PBEsol": -1.03, "RPBE": -0.99}, "agreement": "The methods agree on the sign. In r²SCAN, PBEsol and RPBE the boundary binds the guest. They span 0.15 eV, or 13% of the largest."}, "cohesion": {"method": "The cell is parted at a cut whose work is within 3% of the least that was found for the clean boundary, by 13 Å of vacuum, with a dipole correction, and relaxed. The change in the work of separation is the guest's energy on the faces less that in its lowest form at the boundary (Rice and Wang's measure), so a positive one strengthens it and a negative one embrittles it. This is ideal brittle parting, with no plasticity, and it matters only as far as the guest gathers there. r²SCAN relaxed 2 of the potential's forms on the faces.", "lab_check": "Too few measurements could be compared to pass or fail our changes to cohesion in conducting compounds. r²SCAN had the right sign for 0 of 2 guests that mechanical tests find to strengthen NiAl's boundaries, or for 2 of 2 with the guest left where the cut finds it. No other compound was checked.", "with_the_guest_in_its_lowest_form_on_or_just_under_either_face": {"form": "1.0 Å beyond the outermost plane of a face that ends in Al and Ir, with one Ir site left empty on the other face", "r²SCAN": {"site_without_the_guest": {"neighbours": "5 Al at a mean 2.51 Å and 3 Ir at a mean 2.92 Å"}, "guest_to_neighbours_A": {"Ir": [2.31, 2.31, 2.57], "Al": [2.53]}, "largest_move_of_the_host_A": 0.26, "guest_Bader_charge_e": 0.94, "change_in_work_function_eV": 0.1, "segregation_energy_eV": -4.6}, "change_in_work_of_separation_eV_per_guest": {"r²SCAN": -3.45, "PBEsol": -3.24, "RPBE": -2.9}, "at_this_coverage": {"r²SCAN": {"J_m2": -0.63, "percent_of_the_clean_work": -15.1}}, "agreement": "The methods agree on the sign. In r²SCAN, PBEsol and RPBE it lowers the work of separation of the boundary. They span 0.55 eV, or 16% of the largest."}, "with_the_guest_left_where_that_cut_finds_it": "the same form"}, "structure": {"about": "The lowest form at the boundary, relaxed in r²SCAN, in Å, from the guest outwards. The boundary is normal to z.", "cell": [[8.467, 5.185, 0.0], [-8.467, 5.185, 0.0], [0.0, 0.0, 24.784]], "atoms": "Si 0.00 0.00 0.00; Ir -0.01 0.15 2.41; Al 0.00 -2.63 -0.09; Al 0.00 -0.71 -2.56; Al 2.13 1.05 -1.24; Al -2.14 1.05 -1.24; Al 2.24 -0.74 1.29; Al -2.24 -0.74 1.29; Al 0.00 2.71 -0.08; Ir 2.01 -1.52 -1.22; Ir -2.02 -1.52 -1.22; Ir 0.00 1.87 -2.49; Ir 2.17 1.89 1.24; Ir -2.18 1.89 1.25; Al 0.00 -2.44 2.57; Al -0.01 2.76 2.56; Ir 2.12 -3.32 1.25; Ir -2.13 -3.32 1.25; Ir 0.00 -3.29 -2.54; Ir 4.23 0.16 -0.14; Ir -4.23 0.16 -0.14; Ir 2.11 0.17 -3.72; Ir -2.11 0.17 -3.72; Ir 2.12 3.61 -1.28; Ir -2.13 3.61 -1.28; Al 2.10 1.05 3.71; Al -2.11 1.06 3.71; Ir 2.10 -1.53 3.76; Ir -2.11 -1.53 3.76; Al 4.21 -2.44 -0.10; Al -4.21 -2.44 -0.10; Al 2.11 -2.41 -3.71; Al -2.12 -2.41 -3.71; Al 4.22 -0.70 -2.49; Al -4.22 -0.70 -2.49; Al 0.00 -0.67 4.95; Ir 4.25 0.19 2.63; Ir -4.26 0.19 2.63; Al 0.00 1.04 -4.95; Al 2.11 2.77 -3.72; Ir 0.00 -5.09 -0.13; Al -2.12 2.77 -3.72; Al 0.00 4.48 -2.51; Ir 0.00 -1.56 -4.97; Ir 4.25 1.91 -2.53; Ir -4.26 1.91 -2.53; Ir 0.00 1.90 4.98; Al 4.23 -2.42 2.58; Al -4.24 -2.42 2.58; Ir 2.11 3.64 3.77; Ir -2.12 3.64 3.77; Ir 0.00 -5.02 2.62; Ir 0.00 -3.25 5.02; Ir 0.00 3.63 -4.95; Al 0.00 -4.15 -4.96; Al 6.34 -0.72 1.25; Al -6.34 -0.72 1.25; Al 6.35 1.03 -1.25; Al -6.35 1.03 -1.25; Ir 2.11 0.20 6.21; Ir -2.12 0.19 6.21; Al 2.11 -0.68 -6.18; Al -2.12 -0.68 -6.18; Al 4.23 -0.67 4.99; Al -4.24 -0.67 4.99; Al 4.23 1.04 -4.95; Al -4.24 1.04 -4.95; Ir 4.23 -1.55 -4.95; Ir -4.23 -1.55 -4.95; Al 0.00 4.51 4.99; Ir 2.11 1.91 -6.16; Ir -2.12 1.92 -6.16; Ir 4.24 1.92 5.02; Ir -4.24 1.92 5.02; Al 2.11 -2.39 6.21; Al -2.12 -2.39 6.21; Al 2.11 2.79 6.20; Al -2.12 2.79 6.20; Ir 2.11 -3.27 -6.17; Ir -2.12 -3.27 -6.17; Ir 6.35 0.17 -3.73; Ir -6.36 0.17 -3.73; Ir -0.01 0.19 -7.37; Al 6.36 1.05 3.75; Al -6.37 1.05 3.75; Al 0.00 1.06 7.43; Ir 0.00 -1.53 7.43; Al -0.01 -2.40 -7.41; Al 0.00 2.79 -7.41; Ir 0.00 3.65 7.43; Ir 4.23 0.19 -7.37; Ir -4.24 0.19 -7.37; Al 0.00 -4.12 7.44; Al 4.23 1.06 7.44; Al -4.24 1.06 7.44; Ir 4.23 -1.53 7.44; Ir -4.24 -1.53 7.44; Al 4.23 -2.40 -7.40; Al -4.24 -2.40 -7.40; Al 6.34 -0.68 -6.18; Al -6.35 -0.68 -6.18; Ir 6.35 0.19 6.22; Ir -6.36 0.19 6.22; Ir 0.00 -4.99 -7.38; Al 2.11 -0.67 8.66; Al -2.12 -0.67 8.66; Al 2.11 1.06 -8.66; Al -2.12 1.06 -8.66; Ir 2.11 -1.52 -8.63; Ir -2.12 -1.53 -8.63; Ir 2.11 1.93 8.65; Ir -2.12 1.93 8.65; Ir 2.11 -3.26 8.66; Ir -2.12 -3.26 8.66; Ir 2.11 3.66 -8.62; Ir -2.12 3.66 -8.62; Al -0.01 -0.64 -9.82; Ir -0.01 0.20 9.85; Ir -0.01 1.94 -9.78; Al -0.01 -2.39 9.89; Al -0.01 2.79 9.89; Ir 0.00 -3.24 -9.78; Al 4.23 -0.64 -9.82; Al -4.24 -0.64 -9.82; Ir 4.23 0.20 9.86; Ir -4.24 0.20 9.85; Al 6.35 -0.67 8.67; Al -6.36 -0.67 8.67; Al 6.35 1.06 -8.66; Al -6.35 1.06 -8.66; Al 0.00 4.55 -9.82; Ir 4.23 1.94 -9.78; Ir -4.24 1.94 -9.78; Al 4.23 -2.39 9.89; Al -4.24 -2.39 9.89; Ir 0.00 -4.99 9.85; Ir 2.11 0.24 -11.15; Ir -2.12 0.24 -11.15; Al 2.11 1.06 11.14; Al -2.12 1.06 11.14; Ir 2.11 -1.52 11.11; Ir -2.12 -1.52 11.11; Al 2.11 -2.35 -11.15; Al -2.12 -2.35 -11.15; Al 2.11 2.83 -11.15; Al -2.12 2.83 -11.15; Ir 2.11 3.66 11.11; Ir -2.12 3.66 11.11; Al -0.01 -0.64 12.30; Ir -0.01 1.94 12.27; Ir 0.00 -3.24 12.27; Ir 6.35 0.24 -11.15; Ir -6.36 0.24 -11.15; Al 6.35 1.06 11.14; Al -6.35 1.06 11.14; Al 4.23 -0.64 12.30; Al -4.24 -0.64 12.30; Al 0.00 4.55 12.30; Ir 4.23 1.94 12.27; Ir -4.24 1.94 12.27"}, "run_times": ["relaxations with the learned potential PET-MAD, which propose the guest's sites, 3 runs (128 to 160 atoms): 58 to 198 s each on 16 vCPUs (AMD EPYC).", "r²SCAN relaxation, 7 runs (128 to 160 atoms): 139 to 710 s each on 8 vCPUs (AMD EPYC, Intel Xeon).", "r²SCAN single point, with a search for lower electronic states, in the DFT code, 2 runs (128 to 160 atoms): 34 to 74 s each on one H200.", "r²SCAN single point, with a search for lower electronic states, in the DFT code, 4 runs (128 to 160 atoms): 372 to 1,097 s each on 16 vCPUs (AMD EPYC).", "PBEsol stresses of the perfect crystal, for its lattice, in the DFT code (2 atoms): 8 s on 16 vCPUs (AMD EPYC).", "PBEsol single point, with a search for lower electronic states, in the DFT code, 2 runs (128 to 160 atoms): 85 to 327 s each on 16 vCPUs (AMD EPYC).", "PBEsol single point, with a search for lower electronic states, in the DFT code, 4 runs (128 to 160 atoms): 16 to 24 s each on one H200.", "RPBE stresses of the perfect crystal, for its lattice, in the DFT code (2 atoms): 8 s on 16 vCPUs (AMD EPYC).", "RPBE single point, with a search for lower electronic states, in the DFT code, 2 runs (128 to 160 atoms): 111 to 277 s each on 16 vCPUs (AMD EPYC).", "RPBE single point, with a search for lower electronic states, in the DFT code, 4 runs (128 to 160 atoms): 19 to 29 s each on one H200.", "r²SCAN single point, with a search for lower electronic states, in the DFT code, 2 runs (160 atoms): 49 to 74 s each on one H100.", "r²SCAN relaxation, 2 runs (160 atoms): 16 to 53 s each on one H200.", "r²SCAN relaxation, 2 runs (160 atoms): 355 to 488 s each on 16 vCPUs (AMD EPYC)."]}